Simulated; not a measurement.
{"formula": "Zr3WN6", "space_group": "Cmc2_1", "property": "surface energy and band edges", "of": {"face": "(0 1 0)", "termination": "2 N, with N at 0.63 Å beneath it as cut"}, "method": {"name": "r²SCAN on a slab, with HSE06 for the band edges that are marked so", "program": "dft", "known_error": "In our tests on ten faces, ionisation energies were on average 0.4 eV off in HSE06 and 0.8 in r²SCAN, and up to 1.1 and 1.7 too low (MgO), and seven faces' affinities 0.3 and 0.4 eV off on average, and up to 0.9 and 1.2; the surface energy is untested."}, "notes": ["The band edges are the crystal's own, and leave out the face's states in the gap.", "The cut isn't flat, but goes round some atoms.", "The cut breaks 21.9 Zr–N (2.18 to 2.43 Å) bonds per nm², for the two new faces together.", "The slab is bare and stoichiometric. A learned potential (PET-OMat) chose its cut and starting positions, from which r²SCAN relaxed it, with its middle held. A reconstruction may have been missed.", "The values leave out spin–orbit coupling.", "The remaining notes are on the crystal's structure and ground state.", "The gap in r²SCAN is typically 20 to 30% too narrow, by our tests."], "structure": {"cell": {"a": 8.592, "b": 10.934, "c": 5.321}, "sites": [["Zr", "4a", 0, 0.0951, 0], ["Zr", "8b", 0.1953, 0.4041, 0.0538], ["W", "4a", 0, 0.299, 0.5816], ["N", "4a", 0, 0.2875, 0.2274], ["N", "4a", 0, 0.4568, 0.7186], ["N", "8b", 0.1616, 0.019, 0.2777], ["N", "8b", 0.1631, 0.2299, 0.7531]], "relaxed_in": "r²SCAN", "starting_structure": "a calculated one from the Alexandria database", "slab": {"atoms": 60, "thickness_A": 16.4, "surface_cell": {"a": 5.32, "b": 8.59, "gamma": 90.0}}}, "values": {"surface_energy_J_per_m2": 1.93, "ionisation_energy_eV": 6.24, "electron_affinity_eV": 4.26, "ionisation_energy_hse06_eV": 6.71, "electron_affinity_hse06_eV": 4.12, "gap_at_face_eV": 1.71, "filled_surface_states_above_valence_top_eV": 0.27, "tensile_surface_stress_averaged_over_directions_N_per_m": 1.2, "outer_atoms_move_out_from_slab_middle_A": {"N": -0.29}}, "ground_state": {"method": "r²SCAN", "program": "dft", "energy_above_hull_meV_per_atom": 0, "magnetic_order": "none"}, "run_times": {"this_property": ["The learned potential PET-OMat, first guess at the structure, which DFT may not use (20 atoms): 13 s on 4 vCPUs (AMD EPYC).", "The learned potential PET-OMat, screening and relaxations of candidate slabs, 3 runs (at most 128 atoms): from 2.1 min (1 face) to 12 min (13 faces) on 16 vCPUs, summing to 20 min.", "r²SCAN relaxation in a fixed cell, 6 runs (cell with vacuum): from 22 s (40 atoms, 12 k-points, 7 steps) to 1.8 min (120 atoms, 8 k-points, 8 steps) on 16 vCPUs (AMD EPYC), summing to 4.8 min.", "r²SCAN single point, 6 runs (cell with vacuum): from 13 s (40 atoms, 12 k-points) to 63 s (120 atoms, 8 k-points) on 16 vCPUs (AMD EPYC), summing to 2.5 min.", "r²SCAN single point, 6 runs: from 20 s (40 atoms, 6 k-points, cell with vacuum) to 42 s (40 atoms, 12 k-points, cell with vacuum) on 4 vCPUs, summing to 2.8 min.", "r²SCAN single point with band energies, 3 runs (cell with vacuum): from 39 s (60 atoms, 12 k-points, bands at 22 k-points) to 1.8 min (120 atoms, 8 k-points, bands at 18 k-points) on 16 vCPUs (AMD EPYC), summing to 3.3 min.", "r²SCAN single point with band energies, 2 runs (20 atoms, bands at 1 k-point): 10 s (36 k-points) and 22 s (54 k-points) on 4 vCPUs.", "HSE06 single point with band energies (20 atoms, 54 k-points, bands at 3 k-points): 52 s on 16 vCPUs (AMD EPYC).", "HSE06 single point, 3 runs (cell with vacuum): from 63 s (40 atoms, 6 k-points) to 1.9 min (80 atoms, 3 k-points) on 16 vCPUs (AMD EPYC), summing to 4.1 min.", "Together these used 9.8 vCPU-hours.", "These runs were for 3 cuts of its faces together."]}}